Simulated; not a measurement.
{"formula": "LaZn11Al", "space_group": "C2/m", "property": "orbital make-up of the electronic states", "method": {"name": "r²SCAN, with Löwdin's projections of the states", "program": "our DFT code", "known_error": "In our tests on 61 crystals, our DFT code and VASP agreed within 0.05 eV on a centre and 1 point on a share nine times in ten, but another choice of orbitals often changes a share by 10 to 60% of itself, and typically moves a centre by 0.1 eV, or by 0.3 for an early metal's d and 0.7 for a metal's p."}, "notes": ["Our DFT code projects the states on free atoms' orbitals, made orthogonal by Löwdin's method, and our own script averages over energy, so counts and shares are approximate.", "A shell's centre is the mean energy of the middle 80% of its filled states, over all its element's atoms, and its marks are the means around their 10% and 90% points. Its count includes its share of the bonds, so a formally empty shell has one too.", "In our tests against measurement (in arXiv:1505.05245 and arXiv:2007.11150), r²SCAN put the d states of Zn and Cd 1.6 to 3.2 eV too high.", "Energies are from the Fermi level, and states are counted down to −12 eV, or −17 for La 5d, Zn 3d and Al 3p. A shell may have gaps between its marks, so its centre is a mean and needn't be a level. Weight in a distant band can pull a mark far out, and the centre too.", "Densities of states are of both spins, and are converged to about 5%, except beside narrow peaks and in dips. Those at the Fermi level are averaged over about 0.1 eV, so beside a steep edge they take in its tail.", "The d shell of La is wide enough to take in part of the neighbours' states, so its weight in the filled states and at the Fermi level can be too high.", "The f shell of La is empty in the free atom, so its count is mixed in from other states, and its weight in the filled states and at the Fermi level depends much on the projection."], "caution": "Some of these results are doubtful; see the notes after them.", "structure": {"cell": {"a": 5.223, "b": 12.582, "c": 6.796, "beta": 112.31}, "sites": [["La", "2a", 0, 0, 0], ["Zn", "2d", 0, 0.5, 0.5], ["Zn", "4e", 0.25, 0.25, 0], ["Zn", "8j", 0.1091, 0.3861, 0.2236], ["Zn", "8j", 0.1788, 0.179, 0.3566], ["Al", "2c", 0, 0, 0.5]], "relaxed_in": "r²SCAN", "starting_structure": "a calculated one from the Alexandria database"}, "values": {"filled_shells": {"La 5d": {"electrons_per_atom": 3.4, "centre_eV": -2.36, "lower_mark_eV": -6.9, "upper_mark_eV": -0.6}, "La 4f": {"electrons_per_atom": 0.2, "centre_eV": -1.84, "lower_mark_eV": -6.4, "upper_mark_eV": -0.2}, "Zn 3d": {"electrons_per_atom": 10.0, "centre_eV": -7.86, "lower_mark_eV": -8.5, "upper_mark_eV": -7.3}, "Al 3p": {"electrons_per_atom": 3.4, "centre_eV": -4.03, "lower_mark_eV": -8.3, "upper_mark_eV": -1.0}}, "states_at_the_fermi_level_per_eV_per_atom": 0.22, "mean_states_per_eV_per_atom_in_ranges_from_the_fermi_level": {"−1.5 to 0 eV": 0.3, "−0.3 to 0 eV": 0.2, "0 to 0.3 eV": 0.25, "0 to 1.5 eV": 0.29}, "shares_at_the_fermi_level_percent": {"La 5d": 20, "Al 3p": 9, "La 4f": 4, "Zn 3d": 2, "the rest": 66}, "states_at_the_fermi_level_per_eV_per_atom_of_its_element": {"La 5d": 0.58, "La 4f": 0.1, "Zn 3d": 0.006, "Al 3p": 0.26}}, "ground_state": {"method": "r²SCAN", "program": "our DFT code", "energy_above_hull_meV_per_atom": 42, "magnetic_order": "none"}, "notes_on_the_results": {"notes": ["Within 1.5 eV of the Fermi level the density of states, per eV and atom and averaged over about 0.1 eV, is highest (0.43) at the upper end of that range. Within 1.5 eV of the Fermi level it is lowest (0.19) at −0.25 eV.", "The rest of the states lies in shells that aren't named, such as most elements' outer s, or in no orbital, as between the atoms. At the Fermi level it is so large that the named shells are a poor description. Most metals' empty p shells aren't projected on, so their neighbours' counts and shares take in part of that weight."]}, "run_times": {"this_property": ["Our DFT code, r²SCAN single point with density of states (13 atoms, 384 k-points, 2,475-point k-mesh for the density of states): 70 s on 16 vCPUs (AMD EPYC)."]}}